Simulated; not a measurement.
{"formula": "Cs4WF10", "space_group": "I4", "property": "electric field gradients and quadrupole couplings", "method": {"name": "r²SCAN", "program": "dft", "known_error": "In our tests on 74 crystals, 83 quadrupole couplings of various elements lay typically 10% from the measured ones, and within 25% four times in five, though small ones can be far off."}, "notes": ["The gradients are for atoms at rest. Vzz is the tensor's principal value of largest size. A coupling is the size of eQVzz/h, for the isotope's tabulated quadrupole moment Q (Stone, IAEA, INDC(NDS)-0833, 2021). A site's number counts its element's sites in the structure's order.", "Spin–orbit coupling is left out, which can move the gradients at and beside W. In our tests it moved some heavy elements' by next to nothing, and Bi's in Bi₂Se₃ by over half.", "We haven't compared a gradient at W with measurement, so the known error doesn't cover it.", "The remaining notes are on the crystal's structure and ground state.", "The gap of a halide in r²SCAN is typically 25 to 35% too narrow, by our tests."], "caution": "The crystal's structure or ground state is in some doubt; see the notes after the results.", "values": {"sites": {"Cs": {"Vzz_1e21_V_per_m2": 8.29, "asymmetry": 0.65, "Vzz_axis": "at 71° to its shortest bond (to F)", "isotope": "133Cs", "quadrupole_coupling_size_MHz": 0.687, "highest_NQR_line_MHz": 0.141}, "W": {"Vzz_1e21_V_per_m2": 22.3, "asymmetry": 0.0}, "F1": {"Vzz_1e21_V_per_m2": -0.56, "asymmetry": 0.76}, "F2": {"Vzz_1e21_V_per_m2": 13.6, "asymmetry": 0.36}, "F3": {"Vzz_1e21_V_per_m2": 13.6, "asymmetry": 0.33}}}, "structure": {"cell": {"a": 10.073, "c": 6.849}, "sites": [["Cs", "8c", 0.1223, 0.3213, 0], ["W", "2a", 0, 0, 0.4252], ["F", "4b", 0, 0.5, 0.2489], ["F", "8c", 0.0666, 0.8524, 0.2684], ["F", "8c", 0.0578, 0.1522, 0.5767]], "relaxed_in": "r²SCAN", "starting_structure": "a guess, made by putting other elements into another crystal's structure, and relaxing or resizing it with learned potentials"}, "ground_state": {"method": "r²SCAN", "program": "dft", "energy_above_hull_meV_per_atom": 0, "magnetic_order": "none"}, "notes_on_the_results": {"notes": ["The remaining notes are on the crystal's structure and ground state.", "The crystal's relaxation moved far from the starting structure."]}, "run_times": {"this_property": ["r²SCAN single point with electric field gradients (15 atoms, 108 k-points): 30 s on 4 vCPUs (Intel Xeon)."]}}